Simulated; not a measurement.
{"material": "amorphous Si₃₀Al₂₉Ge₂₃B₁₈ oxide", "family": "silicate glasses and oxynitrides", "design": {"base": "Si", "second": "B", "second_percent": 18, "third": "Ge", "third_percent": 23, "fourth": "Al", "fourth_percent": 29, "nitrogen": 0}, "nominal_atomic_percent": {"Al": 10.49, "B": 6.51, "Ge": 8.32, "O": 63.83, "Si": 10.85}, "method": "One cell of this glass, which learned potentials quenched from the melt and DFT then relaxed. One cell's values scatter about the glass's. Springs kept the hot anions from pairing. So fast a quench leaves more disorder than a real glass has, and the composition may really crystallise or unmix. VASP then calculated the cells in r²SCAN+rVV10 at one k-point, without spin. A cell counts as relaxed if no force is over 0.15 eV/Å. A learned potential proposes how the ions follow a strain or a field, and directions in which it slides are pinned. That can leave one cell's modulus a fifth too high. The moduli are Voigt's averages, an upper bound. Neighbours are counted within 1.32 times the cation's usual distance to its three nearest anions, and their means are over the cations. The mean bond length averages each kind of bond's median. The formation energy is from the elements' crystals and molecules, whose runs had their own cutoff and k-meshes, with no correction. The electrons' responses are plain r²SCAN's. The spectrum is of independent electrons on a finer mesh, with the empty bands raised by HSE06's shift. Tauc's line is fitted where α is 30,000 to 100,000 per cm, and no gap is given where it ends well below the cells' lowest transitions. The index is at 633 nm, from ε∞ in a finite field, with that spectrum's dispersion.", "check_against_measurements": {"summary": "Against measurements on dense films and bulk glasses of oxides and oxynitrides, this method's mean error, and its root-mean-square error in a change, were: density 1% low and 5% (45 cases); Young's modulus 18% low and 21% (29 cases); index 1% high and 3% (34 cases); dielectric constant κ 3% low and 37% (76 cases); Tauc gap 13% low and 23% (31 cases, and 1 with no value). Over amorphous materials of all sorts, they were 1% high and 2% for 50 bond lengths, and 1% high and 13% for 53 coordination numbers. No formation energy or thermal conductivity was compared.", "properties": {"density": {"bar": "met", "least_change_taken_as_resolved": "12%"}, "Young's modulus": {"bar": "missed, with an error in a change of 21% (23% among films), against a bar of 11% and 64% for predicting no change", "least_change_taken_as_resolved": "26%"}, "refractive index": {"bar": "missed, with an error in a change of 4.1% among films, against a bar of 3.5% and 19% for predicting no change", "least_change_taken_as_resolved": "7%"}, "dielectric constant κ": {"bar": "missed, with an error in a change of 37% (45% among films), against a bar of 15% and 90% for predicting no change", "least_change_taken_as_resolved": "45%"}, "Tauc gap": {"bar": "missed, with an error in a change of 23%, against a bar of 9% and 39% for predicting no change", "least_change_taken_as_resolved": "26%"}, "mean bond length": {"bar": "missed, with an error in a change of 2.7% among films, against a bar of 2% and 22% for predicting no change", "least_change_taken_as_resolved": "4%"}, "mean coordination number": {"bar": "missed, with an error in a change of 13% (15% among films), against a bar of 10% and 69% for predicting no change", "least_change_taken_as_resolved": "17%"}}}, "atoms_in_the_cell": {"Al": 11, "B": 7, "Ge": 8, "O": 65, "Si": 11}, "density_g_per_cm3": 2.836, "youngs_modulus_gpa": 80.836, "mean_coordination": 4.054, "mean_bond_length_angstrom": 1.666, "formation_energy_ev_per_atom": -2.611, "bulk_modulus_gpa": 64.88, "shear_modulus_gpa": 31.275, "failures": [], "structure_from_the_learned_potential": {"cubic_cell_side_angstrom": 11.05, "positions_angstrom": {"Al": [[4.78, 5.42, 10.287], [3.214, 1.891, 1.781], [3.899, 4.435, 3.528], [1.94, 1.195, 8.534], [9.057, 10.087, 2.52], [7.505, 4.922, 10.561], [8.242, 8.625, 8.849], [8.814, 3.806, 5.432], [6.233, 0.231, 0.635], [6.614, 2.625, 6.999], [1.934, 8.285, 6.347]], "B": [[8.671, 9.488, 0.298], [6.267, 2.842, 4.173], [6.797, 10.727, 7.494], [8.976, 3.352, 8.593], [0.729, 4.673, 1.042], [3.1, 7.716, 9.017], [2.697, 8.668, 2.458]], "Ge": [[0.4, 3.143, 7.246], [5.65, 3.057, 1.408], [6.039, 6.917, 8.405], [8.01, 7.079, 1.54], [3.655, 3.921, 8.052], [0.579, 10.436, 3.216], [2.052, 5.345, 5.68], [10.701, 0.883, 5.768]], "O": [[6.56, 3.33, 2.909], [3.153, 9.481, 5.971], [3.396, 5.103, 6.807], [9.514, 10.709, 5.927], [4.796, 3.207, 4.592], [8.369, 3.413, 9.913], [8.277, 6.361, 0.009], [8.605, 3.963, 1.199], [10.324, 3.343, 8.598], [5.892, 1.293, 4.098], [2.432, 7.705, 7.843], [3.692, 4.187, 9.762], [4.369, 6.665, 8.958], [5.718, 10.564, 2.176], [6.367, 7.553, 1.864], [5.983, 4.467, 0.401], [3.76, 8.939, 9.473], [0.328, 8.98, 6.227], [10.554, 10.834, 1.934], [1.85, 5.435, 1.003], [6.649, 6.856, 6.765], [8.605, 6.067, 2.806], [7.112, 3.088, 5.285], [8.906, 7.235, 8.023], [8.94, 8.592, 1.466], [4.16, 6.531, 0.729], [7.17, 1.909, 0.643], [4.07, 0.861, 5.927], [2.273, 7.127, 10.057], [1.602, 1.602, 1.297], [7.881, 10.585, 3.669], [0.904, 1.297, 9.87], [2.153, 9.728, 3.13], [6.834, 0.935, 7.095], [10.865, 4.972, 2.002], [5.327, 10.154, 7.529], [0.578, 3.667, 0.14], [3.989, 8.307, 2.701], [8.769, 5.45, 5.95], [5.107, 3.112, 7.606], [2.133, 2.917, 7.972], [0.696, 0.683, 4.401], [1.884, 6.966, 5.195], [9.163, 9.202, 10.181], [9.952, 1.747, 0.391], [10.113, 2.56, 5.971], [4.785, 1.569, 0.918], [3.923, 3.555, 1.989], [3.397, 0.371, 8.711], [5.547, 9.977, 4.871], [7.998, 10.552, 0.81], [7.775, 9.93, 7.802], [1.978, 8.006, 1.508], [6.653, 8.148, 9.415], [0.708, 1.234, 7.163], [3.268, 1.299, 3.412], [5.614, 10.781, 10.128], [8.803, 8.087, 5.582], [4.813, 5.858, 3.254], [0.609, 4.663, 6.457], [8.147, 3.353, 7.55], [6.388, 5.369, 9.273], [9.325, 3.722, 3.77], [10.285, 9.317, 3.848], [2.366, 4.384, 4.268]], "Si": [[9.988, 9.167, 5.493], [6.302, 10.734, 3.638], [4.881, 7.045, 2.208], [4.479, 10.3, 9.112], [8.62, 2.581, 0.347], [2.474, 6.82, 0.521], [0.534, 2.032, 0.168], [4.464, 10.305, 6.049], [8.329, 6.849, 6.568], [9.371, 4.658, 2.517], [4.285, 1.623, 4.548]]}}, "structure_relaxed_by_dft": {"cubic_cell_side_angstrom": 11.047, "positions_angstrom": {"Al": [[4.785, 5.419, 10.293], [3.214, 1.893, 1.777], [3.895, 4.433, 3.539], [1.933, 1.182, 8.526], [9.055, 10.093, 2.516], [7.508, 4.922, 10.572], [8.248, 8.619, 8.844], [8.807, 3.797, 5.437], [6.225, 0.241, 0.632], [6.615, 2.622, 6.999], [1.927, 8.29, 6.338]], "B": [[8.668, 9.499, 0.291], [6.273, 2.847, 4.173], [6.8, 10.723, 7.484], [8.974, 3.348, 8.593], [0.729, 4.664, 1.045], [3.098, 7.712, 9.009], [2.7, 8.675, 2.458]], "Ge": [[0.403, 3.143, 7.253], [5.647, 3.058, 1.411], [6.038, 6.92, 8.402], [8.021, 7.076, 1.536], [3.66, 3.918, 8.055], [0.58, 10.452, 3.207], [2.045, 5.346, 5.681], [10.686, 0.879, 5.776]], "O": [[6.566, 3.329, 2.909], [3.147, 9.478, 5.967], [3.403, 5.09, 6.795], [9.492, 10.703, 5.922], [4.794, 3.209, 4.591], [8.359, 3.41, 9.912], [8.293, 6.365, 0.003], [8.592, 3.973, 1.191], [10.322, 3.341, 8.606], [5.899, 1.293, 4.104], [2.431, 7.714, 7.833], [3.699, 4.181, 9.771], [4.369, 6.658, 8.956], [5.724, 10.565, 2.172], [6.372, 7.541, 1.858], [5.982, 4.477, 0.408], [3.767, 8.932, 9.472], [0.322, 8.984, 6.224], [10.546, 10.845, 1.924], [1.844, 5.442, 1.011], [6.64, 6.86, 6.753], [8.604, 6.063, 2.81], [7.111, 3.087, 5.29], [8.898, 7.231, 8.009], [8.937, 8.595, 1.47], [4.161, 6.53, 0.733], [7.162, 1.912, 0.653], [4.061, 0.866, 5.93], [2.275, 7.119, 10.052], [1.597, 1.594, 1.311], [7.886, 10.586, 3.67], [0.907, 1.279, 9.871], [2.152, 9.73, 3.139], [6.823, 0.932, 7.078], [10.86, 4.946, 2.01], [5.324, 10.146, 7.521], [0.593, 3.658, 0.14], [3.993, 8.306, 2.709], [8.76, 5.442, 5.941], [5.113, 3.102, 7.62], [2.138, 2.907, 7.976], [0.688, 0.695, 4.403], [1.879, 6.97, 5.189], [9.162, 9.212, 10.171], [9.948, 1.755, 0.389], [10.112, 2.564, 5.974], [4.779, 1.564, 0.907], [3.925, 3.555, 1.998], [3.395, 0.363, 8.7], [5.547, 9.983, 4.873], [7.995, 10.559, 0.811], [7.776, 9.921, 7.796], [1.988, 8.021, 1.496], [6.659, 8.149, 9.419], [0.705, 1.222, 7.166], [3.29, 1.284, 3.398], [5.623, 10.782, 10.115], [8.796, 8.082, 5.564], [4.808, 5.854, 3.259], [0.602, 4.674, 6.472], [8.144, 3.348, 7.547], [6.398, 5.38, 9.282], [9.306, 3.698, 3.771], [10.288, 9.324, 3.84], [2.357, 4.372, 4.273]], "Si": [[9.98, 9.167, 5.481], [6.305, 10.738, 3.638], [4.884, 7.043, 2.212], [4.484, 10.294, 9.103], [8.613, 2.582, 0.348], [2.472, 6.819, 0.521], [0.535, 2.022, 0.171], [4.456, 10.306, 6.046], [8.32, 6.845, 6.552], [9.364, 4.647, 2.525], [4.288, 1.622, 4.548]]}}, "run_times": ["melt and quench on the learned potential PET-MAD-S 1.6 (with VASP's single points, to correct its pressure), 6 runs (100 to 102 atoms): 7,528 to 10,265 s each on 4 vCPUs (AMD EPYC).", "r²SCAN+rVV10 relaxation in VASP, 6 runs (100 to 102 atoms): 485 to 1,147 s each on 16 vCPUs (AMD EPYC, Intel Xeon).", "r²SCAN response to a field in VASP, 4 runs (100 to 102 atoms): 1,508 to 2,153 s each on 16 vCPUs (AMD EPYC, Intel Xeon).", "r²SCAN+rVV10 force constants in VASP, 4 runs (100 to 102 atoms): 753 to 1,840 s each on 16 vCPUs (AMD EPYC, Intel Xeon).", "r²SCAN+rVV10 elastic constants in VASP, 6 runs (100 to 102 atoms): 1,779 to 2,503 s each on 16 vCPUs (AMD EPYC, Intel Xeon).", "HSE06 levels in VASP, 4 runs (100 to 102 atoms): 199 to 241 s each on 16 vCPUs (AMD EPYC, Intel Xeon).", "r²SCAN optical spectrum in VASP, 4 runs (100 to 102 atoms): 626 to 912 s each on 16 vCPUs (AMD EPYC, Intel Xeon).", "r²SCAN response to a field in VASP (again, by damped steps, as the Born charges had missed their sum rule), 2 runs (100 atoms): 1,740 to 2,904 s each on 16 vCPUs (AMD EPYC, Intel Xeon)."]}